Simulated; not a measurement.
{"formula": "NaGaO2", "space_group": "Pna2_1", "property": "self-trapping of a carrier as a small polaron", "of": {"carrier": "electron"}, "method": {"name": "r²SCAN supercell at one k-point, searched from several distortions in PBEsol, with the carrier's self-interaction avoided by taking its energy from an orbital of the distorted, neutral cell and its forces from a run with a twentieth of it", "program": "VASP 6.6.1, with our DFT code for the permittivities", "known_error": "In 34 cases in oxides and halides, of which only three were free holes, it agreed with measurement on whether a carrier traps itself."}, "notes": ["A starting distortion around a single atom was calculated for Ga, and for no other element.", "The remaining notes are on the crystal's structure and ground state.", "The gap in r²SCAN is typically 20 to 30% too narrow, by our tests."], "structure": {"cell": {"a": 5.516, "b": 7.189, "c": 5.284}, "sites": [["Na", "4a", 0.0673, 0.1225, 0], ["Ga", "4a", 0.0639, 0.6262, 0.0159], ["O", "4a", 0.0398, 0.5888, 0.3617], ["O", "4a", 0.1124, 0.1632, 0.4353]], "relaxed_in": "r²SCAN", "starting_structure": "a measured one from the Crystallography Open Database"}, "values": {"trapping_energy_eV": 0.0}, "ground_state": {"method": "r²SCAN", "program": "our DFT code", "energy_above_hull_meV_per_atom": 0, "magnetic_order": "none"}, "notes_on_the_results": {"notes": ["The supercell has 64 atoms, and its images lie 10.5 Å apart. In that cell, at one mean-value k-point, away from Γ, VASP relaxed two starting distortions with PBEsol, in which none bound the electron, and then the likeliest of them with r²SCAN. In r²SCAN, at that k-point, the undistorted cell's lowest empty orbital is 55% on O, 32% on Ga and 13% on Na, counting only what lies within spheres about the atoms, which would miss much of it if it is s-like.", "No self-trapped electron was found. From the likeliest starting structure it spread too far to count as localised in both functionals, even when the forces that it exerts on the atoms were artificially increased. So the trapping energy is given as 0. A large polaron, wider than the cell, isn't ruled out."]}, "run_times": {"this_property": ["Our DFT code, r²SCAN single point (16 atoms, 48 k-points): 7 s on 4 vCPUs (AMD EPYC).", "Our DFT code, r²SCAN DFPT Γ-point phonons, permittivity and Born charges with their ground state (16 atoms, 48 k-points, further k-points of its own for the field's response): 1.7 min on 4 vCPUs (Intel Xeon 6975P-C).", "pydefect, finite-size charge corrections: 3 s on 4 vCPUs (AMD EPYC)."]}}